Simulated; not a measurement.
{"formula": "CaZrSi6O15·2H2O", "space_group": "C2/m", "property": "effective masses", "method": {"name": "r²SCAN without spin–orbit coupling or phonons, as the bare bands' conductivity masses, averaged over each edge's carriers at 300 K", "program": "The DFT code and BoltzTraP2 26.3.1"}, "notes": ["A carrier's mass is the harmonic mean over directions.", "The distance to the next band is the least at one k-point, among the states within 0.1 eV of the edge.", "A density-of-states mass gives the effective density of states at 300 K, and can lie under the conductivity mass where a band isn't parabolic.", "Values are capped at 50 mₑ. A heavier mass is only rough, and the interpolation's noise can make it far too light.", "Coordinates of k are in the reciprocal axes of the conventional cell.", "The remaining notes are on the crystal's structure and ground state.", "The gap in r²SCAN is typically 20 to 30% too narrow, by our tests."], "caution": "Some of these results are doubtful; see the notes after them.", "structure": {"cell": {"a": 14.052, "b": 14.197, "c": 7.913, "beta": 108.89}, "sites": [["Ca", "4i", 0.251, 0, 0.9629], ["Zr", "4e", 0.25, 0.25, 0], ["H", "8j", 0.0367, 0.0541, 0.7745], ["H", "8j", 0.0363, 0.4455, 0.8167], ["Si", "8j", 0.0037, 0.2552, 0.301], ["Si", "8j", 0.1671, 0.1106, 0.2819], ["Si", "8j", 0.1834, 0.386, 0.3304], ["O", "4h", 0, 0.2385, 0.5], ["O", "4i", 0.0807, 0, 0.789], ["O", "4i", 0.1416, 0, 0.2906], ["O", "4i", 0.321, 0, 0.6929], ["O", "4i", 0.4209, 0, 0.1413], ["O", "8j", 0.0609, 0.1641, 0.252], ["O", "8j", 0.0692, 0.3507, 0.2997], ["O", "8j", 0.1042, 0.2667, 0.8421], ["O", "8j", 0.2111, 0.129, 0.1217], ["O", "8j", 0.2265, 0.3496, 0.1781], ["O", "8j", 0.2469, 0.1425, 0.4711]], "relaxed_in": "r²SCAN", "starting_structure": "a calculated one from the Materials Project"}, "values": {"electron_mass_mₑ": 3.1, "electron_masses_by_direction_mₑ": {"along b": 1.7, "at 2° from c": 4.0, "at 2° from the normal to the bc plane": 7.2}, "electron_density_of_states_mass_mₑ": 2.1, "effective_density_of_conduction_states_at_300_K_per_cm3": 7.4e+19, "conduction_bottom_at": "Γ", "distance_to_the_next_conduction_band_eV": 0.07, "hole_mass_mₑ": 8.2, "hole_masses_by_direction_mₑ": {"at 12° from [10−1]": 5.4, "at 21° from [101]": 5.9, "along b": "over 50"}, "hole_density_of_states_mass_mₑ": 9.7, "effective_density_of_valence_states_at_300_K_per_cm3": 7.6e+20, "valence_top_at": "zone-boundary point k = (0, 1, 0)", "distance_to_the_next_valence_band_eV": 0.0}, "ground_state": {"method": "r²SCAN", "program": "dft", "energy_above_hull_meV_per_atom": 8, "magnetic_order": "none"}, "notes_on_the_results": {"notes": ["Holes, whose edge lies at the zone-boundary point k = (0, 1, 0): 5.43 mₑ at 12° from [10−1], 5.92 at 21° from [101] and 74 along b, with a harmonic mean of 8.19. Their density-of-states mass, with all bands and valleys, is 9.72 mₑ. At the edge's own wavevector, the next band lies 0.13 eV lower. Among the states within 0.1 eV of the edge, that vertical distance falls to zero.", "A check of the slopes at some points suggests that the interpolation makes the holes about 9% too heavy.", "The remaining notes are on the crystal's structure and ground state.", "The crystal's relaxation moved far from the starting structure."], "on_the_method": {"known_error": "We have no test on bands as narrow as its electrons' and holes', whose masses depend strongly on the functional, and whose real carriers often hop as small polarons."}}, "run_times": {"this_property": ["r²SCAN single point with band energies, 5 runs (58 atoms, 12 k-points): from 18 s (bands at 24 k-points) to 96 s (bands at 320 k-points) on 16 vCPUs (AMD EPYC), summing to 5.6 min.", "BoltzTraP2, band interpolation and Boltzmann transport (58 atoms, 11 bands, 438 irreducible k-points): 5 s on 4 vCPUs (AMD EPYC).", "Together these used 90 vCPU-minutes."]}}